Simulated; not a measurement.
{"formula": "Cs6H5I", "space_group": "C2/m", "property": "spin–orbit splittings at the band edges", "method": {"name": "r²SCAN with spin–orbit coupling", "program": "dft", "known_error": "In our tests on 11 semiconductors with no atom heavier than tellurium, r²SCAN's split-off energies were typically 5% under the measured ones (in Carrier and Wei, arXiv:cond-mat/0403409), while its gaps are usually too narrow, and its spin splittings have had only one test against measurement (Sakano et al., arXiv:1205.3005)."}, "notes": ["The bands, and so the gap, were made self-consistent with spin–orbit coupling, with no atom moved.", "The crystal has an inversion, which with time reversal keeps every level twofold, so no band's spins are split.", "Coordinates of k are in the reciprocal axes of the conventional cell.", "The remaining notes are on the crystal's structure and ground state.", "The gap in r²SCAN+rVV10 is typically 20 to 30% too narrow, by our tests."], "values": {"r²SCAN_gap_without_the_coupling_eV": 3.33, "r²SCAN_gap_with_the_coupling_eV": 3.32, "valence_top_at": "Γ", "conduction_bottom_at": "zone-boundary point k = (0, 1, 0)", "valence_spin_splitting_meV": 0, "valence_spin_splitting_coefficient_α_eV_Å": 0, "conduction_spin_splitting_meV": 0, "conduction_spin_splitting_coefficient_α_eV_Å": 0}, "structure": {"cell": {"a": 8.15, "b": 13.991, "c": 8.073, "beta": 110.01}, "sites": [["Cs", "4i", 0.2296, 0, 0.7837], ["Cs", "8j", 0.2168, 0.1878, 0.2405], ["H", "2a", 0, 0, 0], ["H", "4g", 0, 0.341, 0], ["H", "4h", 0, 0.1704, 0.5], ["I", "2d", 0, 0.5, 0.5]], "relaxed_in": "r²SCAN+rVV10", "starting_structure": "a calculated one from the Alexandria database"}, "ground_state": {"method": "r²SCAN+rVV10", "program": "dft", "energy_above_hull_meV_per_atom": 49, "magnetic_order": "none"}, "notes_on_the_results": {"notes": ["Without the coupling, neither edge is a threefold level that lies clear of the other bands, so no split-off energy is given."]}, "run_times": {"this_property": ["r²SCAN single point, 2 runs (12 atoms): 9 s (3×3×3 k-mesh) and 20 s (96 k-points) on 4 vCPUs (Intel Xeon).", "r²SCAN single point with band energies, 2 runs (12 atoms, 3×3×3 k-mesh): 8 s (bands at 75 k-points) and 9 s (bands at 40 k-points) on 16 vCPUs (Intel Xeon).", "r²SCAN+SOC single point with band energies (12 atoms, 3×3×3 k-mesh, with a search for the band edges over many further k-points): 17 s on 16 vCPUs (Intel Xeon).", "Together these used 11 vCPU-minutes."]}}